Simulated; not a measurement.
{"material": "amorphous SrTiO₃", "defect": "interstitial N", "method": "These results are calculated by density functional theory, in the hybrid HSE06 unless a key names another functional. The film is modelled by 6 periodic cells, with no surface, which were chosen from 8 for a low energy and a wide gap. First the learned potential PET-MAD-S 1.6 quenched them from the melt at about 60 K/ps, with springs to keep hot anions from pairing. r²SCAN then aged each by keeping whichever of over 100 local disturbances lowered it, and r²SCAN+rVV10 relaxed it to zero stress. Plain r²SCAN then relaxed its atoms once more. Each site is a random hollow of a cell. The film only relaxes about the defect, and isn't melted or annealed with it, so an impurity that was there during growth may be bonded otherwise. The search can move the defect by a bond or more, and to another place at each charge. Our plane-wave PAW DFT code relaxed each charge at fixed volume and spin, first in r²SCAN (500 eV) from distorted starts and from the neighbouring charges' structures, and then in HSE06 (450 eV) from the best of those, at Γ. Spin–orbit coupling and zero-point motion are left out. Charged cells have Kumagai and Oba's correction, and vertical levels that of Gake et al., both in our own code, with the film's dielectric constants from perturbation theory in r²SCAN, at Γ in one to three of its cells. A carrier that is trapped away from the defect gets a point charge of its own, even in a neutral cell. With a distant carrier the correction is rough, and can be off by more than the error stated below.", "known_error": "In our tests, mostly on vacancies, H and main-group guests in oxides and nitrides, a site's thermodynamic level in HSE06 moved by 0.05 eV in VASP at the same structures (root mean square), by 0.2 in a cell four times as large, and by 0.2 with 60% more starts, which moved a mean of six sites by 0.1. Most hardly moved, and a few by 1 eV or more. Those starts moved HSE06's vertical levels by 0.4 eV, and formation energies in both HSE06 and r²SCAN by 0.2, apart from two sites in Si₃N₄. Where we compared them, HSE06's gaps of such cells lay from about 1.5 eV under measured ones (SiO₂ and AlN) to about 1 over (Nb₂O₅), so whether a level near an edge is in a real film's gap isn't settled.", "check_against_measurements": "In HSE06, eleven vertical levels in amorphous oxides were 0.9 eV from measured absorption, photoemission and detrapping energies (root mean square), which misses our bar of 0.6, though an absorption also has the attraction that these leave out. The error in a change was 1.2 eV, against 2.1 for predicting none. HSE06's thermodynamic levels in two silicate glasses failed against redox potentials in melts: under 80% of pairs were in order, and changes were worse than predicting none. A melt compensates each charge and these cells don't, and the errors follow the defect's charge, by about 1 eV for each unit.", "definitions": "A level is the Fermi level at which two relaxed charges are equal in energy, whatever barrier lies between them. A vertical level keeps the atoms of its first charge, and has no attraction between electron and hole. Each method's edges are its own highest filled and lowest empty levels of the same cell with nothing added. They can be tail states, and they and the film's own traps can lie on the miscoordinated atoms that a fast quench leaves. U is the level at which a charge gains an electron less that at which it loses one. It is given only at sites where every carrier is on or beside the defect, so its mean needn't be the difference of the mean levels. A carrier counts as spread if under about half of it lies in a sphere of 15 atoms' volume. So small a cell can't hold a shallow, hydrogen-like state. A state with no unpaired electron is spin-restricted. Each method has its own state of each charge, which is the lowest that it found, except that one with a spread carrier has to be 0.7 eV lower to count, and one with a carrier trapped elsewhere 0.5 eV. Charges that weren't tried can be lower, as the film itself can trap further carriers. A bond is any contact within 0.45 Å of the covalent radii's sum that no third atom bridges at over 80°. But two cations, or two anions, that have two N or O neighbours in common count as bonded only if they share a filled orbital near the gap. Formation energies have the Fermi level at the method's own valence edge, and exchange atoms with N₂ molecules. They leave out what the glass itself gained, where undoing the defect shows a gain. An atom's spin or share is that in its Voronoi cell. Where a state lists contacts between the film's cations, two that have an N or O neighbour in common appear only if they share a filled orbital near the gap. A real bond can be missing from that list.", "charges_tried": ["+1", "0", "−1", "−2", "−3"], "site": "3 of 6", "place_angstrom": [4.67, 6.5, 10.45], "the_host_cells_atoms_by_number_of_bonds_in_r2scan": {"O": {"3": 5, "4": 50, "5": 7, "6": 1}, "Sr": {"6": 7, "7": 8, "8": 5, "9": 1}, "Ti": {"4": 3, "5": 11, "6": 7}}, "structure_before_relaxing_made_from_the_r2scan_host": {"lattice_angstrom": [[11.276, 0.061, 0.362], [0.058, 11.04, -0.125], [0.376, -0.13, 12.025]], "positions_angstrom": {"O1": [2.14, 9.88, 2.9], "O2": [3.63, 4.56, 11.23], "O3": [3.22, 4.97, 8.41], "O4": [2.1, 11.0, 0.43], "O5": [11.29, 9.67, 11.74], "O6": [5.73, 1.64, 10.66], "O7": [7.1, 1.14, 0.83], "O8": [6.98, 6.11, 3.68], "O9": [2.59, 9.4, 5.46], "O10": [4.28, 10.55, 9.58], "O11": [4.63, 5.08, 3.17], "O12": [5.54, 3.71, 0.81], "O13": [1.53, 6.75, 10.02], "O14": [5.35, 9.68, 12.7], "O15": [8.97, 7.04, 8.96], "O16": [0.37, 9.31, 8.55], "O17": [8.07, 4.92, 1.52], "O18": [10.39, 0.98, 8.86], "O19": [9.94, 7.05, 2.75], "O20": [-0.15, 11.78, 5.2], "O21": [0.63, 2.52, 0.6], "O22": [6.67, 8.73, 8.62], "O23": [0.37, 2.01, 3.26], "O24": [2.42, 8.28, 0.55], "O25": [10.29, 5.78, 11.93], "O26": [4.2, 2.72, 5.02], "O27": [6.93, 2.51, 6.36], "O28": [7.71, 4.92, 7.4], "O29": [10.54, 0.25, 1.98], "O30": [6.43, 3.23, 3.22], "O31": [10.13, 1.13, 11.49], "O32": [0.64, 5.27, 1.4], "O33": [10.93, 3.56, 9.68], "O34": [10.04, 6.41, 5.45], "O35": [6.11, 11.62, 7.82], "O36": [1.06, 6.45, 7.1], "O37": [7.2, 9.19, 2.48], "O38": [3.29, 2.39, 9.82], "O39": [5.06, 2.98, 8.04], "O40": [6.09, 7.84, 5.69], "O41": [0.86, 4.46, 4.18], "O42": [3.58, 0.94, 7.33], "O43": [8.44, 3.21, 11.34], "O44": [5.76, 6.49, 1.13], "O45": [10.09, 4.33, 3.09], "O46": [8.73, 1.11, 3.95], "O47": [5.36, 5.22, 5.94], "O48": [4.18, 8.35, 2.67], "O49": [6.08, 4.64, 9.6], "O50": [1.18, 0.4, 10.26], "O51": [10.3, 9.67, 4.11], "O52": [8.26, 2.51, 8.84], "O53": [4.23, 1.44, 2.59], "O54": [9.02, 9.31, 6.89], "O55": [5.28, 0.24, 5.3], "O56": [1.52, 2.73, 6.12], "O57": [1.11, 7.37, 3.73], "O58": [2.7, 3.57, 2.29], "O59": [9.91, 3.28, 6.23], "O60": [3.58, 7.83, 8.31], "O61": [3.52, 6.88, 4.87], "O62": [9.04, 9.82, 9.95], "O63": [7.53, 8.25, 11.92], "Sr64": [7.97, 4.18, 5.0], "Sr65": [3.69, 2.02, 12.33], "Sr66": [10.15, 5.21, 7.72], "Sr67": [8.67, 10.24, 0.58], "Sr68": [9.08, 2.47, 1.73], "Sr69": [6.44, 10.2, 10.55], "Sr70": [2.88, 4.71, 5.82], "Sr71": [5.87, 6.55, 7.92], "Sr72": [1.45, 1.84, 8.29], "Sr73": [8.78, 0.91, 6.92], "Sr74": [6.44, 11.49, 3.05], "Sr75": [0.22, 8.78, 1.76], "Sr76": [10.63, 7.65, 10.56], "Sr77": [1.16, 4.5, 11.0], "Sr78": [7.72, 5.71, 11.25], "Sr79": [2.66, 0.68, 4.68], "Sr80": [0.17, 8.72, 6.07], "Sr81": [8.3, 8.18, 4.55], "Sr82": [3.26, 5.99, 1.32], "Sr83": [2.47, 9.2, 10.27], "Sr84": [4.75, 9.56, 6.96], "Ti85": [6.33, 5.07, 2.27], "Ti86": [11.11, 6.03, 4.12], "Ti87": [11.38, 2.72, 5.44], "Ti88": [0.38, 0.63, 0.08], "Ti89": [5.36, 6.47, 4.74], "Ti90": [2.29, 6.6, 8.41], "Ti91": [4.55, 3.09, 3.28], "Ti92": [6.87, 2.4, 11.86], "Ti93": [0.91, 3.57, 2.28], "Ti94": [6.06, 8.39, 1.34], "Ti95": [9.81, 5.61, 1.68], "Ti96": [2.75, 8.32, 4.05], "Ti97": [10.36, 0.39, 3.93], "Ti98": [4.26, 4.02, 9.63], "Ti99": [9.67, 2.36, 10.08], "Ti100": [4.56, 1.1, 8.98], "Ti101": [6.92, 3.5, 8.09], "Ti102": [8.45, 8.73, 8.5], "Ti103": [3.23, 9.59, 1.41], "Ti104": [5.26, 1.64, 6.4], "Ti105": [10.87, 10.64, 9.9], "N106": [4.67, 6.5, 10.45]}}, "gap_in_hse06_ev": 4.63, "gap_in_r2scan_ev": 3.29, "levels": [{"charges": "+1/0", "above_valence_edge_in_hse06_ev": 2.28, "below_conduction_edge_in_hse06_ev": 2.35, "above_valence_edge_in_r2scan_ev": 1.31}, {"charges": "0/−1", "above_valence_edge_in_hse06_ev": 2.7, "below_conduction_edge_in_hse06_ev": 1.93, "above_valence_edge_in_r2scan_ev": 1.9}, {"charges": "−1/−2", "above_valence_edge_in_hse06_ev": 4.13, "below_conduction_edge_in_hse06_ev": 0.5, "above_valence_edge_in_r2scan_ev": 3.16}, {"charges": "−2/−3", "above_valence_edge_in_hse06_ev": 3.16, "below_conduction_edge_in_hse06_ev": 1.47, "above_valence_edge_in_r2scan_ev": 2.42}, {"charges": "−1/−3", "above_valence_edge_in_hse06_ev": 3.65, "below_conduction_edge_in_hse06_ev": 0.98, "above_valence_edge_in_r2scan_ev": 2.79}], "vertical_levels": [{"from_charge": "0", "to_charge": "+1", "above_valence_edge_in_hse06_ev": 0.49, "below_conduction_edge_in_hse06_ev": 4.14}, {"from_charge": "−1", "to_charge": "0", "above_valence_edge_in_hse06_ev": 0.74, "below_conduction_edge_in_hse06_ev": 3.89}, {"from_charge": "−2", "to_charge": "−1", "above_valence_edge_in_hse06_ev": 1.16, "below_conduction_edge_in_hse06_ev": 3.47}, {"from_charge": "−2", "to_charge": "−3", "above_valence_edge_in_hse06_ev": 4.95, "below_conduction_edge_in_hse06_ev": -0.32, "notes_on_hse06": ["Here it lies within the conduction band."]}, {"from_charge": "−3", "to_charge": "−2", "above_valence_edge_in_hse06_ev": 1.61, "below_conduction_edge_in_hse06_ev": 3.02}], "u_by_charge_in_hse06_ev": {"0": 0.43, "−1": 1.43, "−2": -0.97}, "states_in_hse06": [{"charge": "+1", "unpaired_electrons": 0, "carriers": "on or beside the defect", "lowest_of_the_charges_tried_at_fermi_levels": "below 2.28 eV", "formation_energy_in_hse06_ev": 0.99, "formation_energy_in_r2scan_ev": 1.75, "correction_included_in_hse06_ev": 0.16, "bonds_of_the_added_N": "O at 1.43, O at 1.46, Ti at 1.95 Å", "new_bonds_between_anions": ["O2–N106 at 1.46 Å", "O49–N106 at 1.43 Å"], "other_minima": [{"uncorrected_energy_over_this_in_hse06_ev": 0.41, "unpaired_electrons": 0}], "unpaired_electrons_tried_in_either_method": [0, 2], "starts": {"HSE06": 2, "r²SCAN": 24}, "largest_force_ev_per_angstrom": 0.016, "relaxed_positions_of_atoms_that_moved_over_0.15_angstrom": {"O2": [3.6, 4.67, 11.39], "O3": [2.76, 4.67, 8.32], "O6": [5.73, 1.51, 10.78], "O27": [6.92, 2.42, 6.21], "O28": [7.72, 4.74, 7.61], "O35": [6.09, 11.84, 7.82], "O39": [5.32, 3.29, 8.46], "O42": [3.65, 1.22, 7.39], "O43": [8.33, 3.2, 11.23], "O49": [5.45, 5.36, 10.24], "O52": [8.29, 2.23, 8.8], "O60": [3.58, 7.66, 8.25], "Sr71": [6.05, 6.51, 7.96], "Sr72": [1.48, 2.02, 8.34], "Sr73": [8.96, 0.81, 6.86], "Sr82": [3.25, 6.09, 1.47], "Ti98": [4.04, 4.15, 9.54], "Ti101": [7.05, 3.15, 7.89], "Ti104": [5.17, 1.54, 6.33], "N106": [4.14, 5.78, 10.6]}}, {"charge": "0", "unpaired_electrons": 1, "carriers": "on or beside the defect", "lowest_of_the_charges_tried_at_fermi_levels": "above 2.28 eV and below 2.70 eV", "formation_energy_in_hse06_ev": 3.26, "formation_energy_in_r2scan_ev": 3.06, "bonds_of_the_added_N": "O at 1.36, Ti at 2.04 Å", "new_bonds_between_anions": ["O2–N106 at 1.36 Å"], "atoms_with_most_spin": [{"atom": "N106", "spin": 0.78}, {"atom": "O2", "spin": 0.2, "from_the_added_atom_angstrom": 1.4, "bonds": "N at 1.36, Ti at 1.99, Sr at 2.55, Sr at 2.55, Sr at 2.82 Å"}], "unpaired_electrons_tried_in_either_method": [1, 3], "starts": {"HSE06": 2, "r²SCAN": 24}, "largest_force_ev_per_angstrom": 0.021, "relaxed_positions_of_atoms_that_moved_over_0.15_angstrom": {"O3": [2.96, 4.75, 8.41], "O47": [5.26, 5.27, 6.07], "O49": [6.2, 4.55, 9.54], "Sr72": [1.51, 1.97, 8.35], "Sr78": [7.61, 5.64, 11.35], "N106": [4.17, 5.66, 10.77]}}, {"charge": "−1", "unpaired_electrons": 0, "carriers": "on or beside the defect", "lowest_of_the_charges_tried_at_fermi_levels": "above 2.70 eV and below 3.65 eV", "formation_energy_in_hse06_ev": 5.97, "formation_energy_in_r2scan_ev": 4.95, "correction_included_in_hse06_ev": 0.05, "bonds_of_the_added_N": "O at 1.47, Ti at 1.92, Ti at 1.94, Sr at 2.56, Sr at 2.59 Å", "new_bonds_between_anions": ["O3–N106 at 1.47 Å"], "unpaired_electrons_tried_in_either_method": [0, 2], "starts": {"HSE06": 1, "r²SCAN": 26}, "largest_force_ev_per_angstrom": 0.035, "relaxed_positions_of_atoms_that_moved_over_0.15_angstrom": {"O3": [2.44, 4.4, 8.56], "O6": [5.83, 1.53, 10.69], "O38": [3.4, 2.27, 9.9], "O60": [3.42, 8.02, 8.28], "Sr72": [1.52, 1.97, 8.34], "N106": [3.57, 5.3, 8.29]}}, {"charge": "−2", "unpaired_electrons": 1, "carriers": "on or beside the defect", "formation_energy_in_hse06_ev": 10.1, "formation_energy_in_r2scan_ev": 8.11, "correction_included_in_hse06_ev": 0.35, "bonds_of_the_added_N": "Ti at 1.93, Ti at 1.93, Sr at 2.42, Sr at 2.66 Å", "atoms_with_most_spin": [{"atom": "N106", "spin": 0.65}, {"atom": "O3", "spin": 0.28, "from_the_added_atom_angstrom": 2.1, "bonds": "Ti at 2.01, Ti at 2.28, Sr at 2.50, Sr at 2.53, Sr at 2.65 Å"}], "other_minima": [{"uncorrected_energy_over_this_in_hse06_ev": 0.19, "unpaired_electrons": 1}], "unpaired_electrons_tried_in_either_method": [1], "starts": {"HSE06": 2, "r²SCAN": 18}, "largest_force_ev_per_angstrom": 0.031, "relaxed_positions_of_atoms_that_moved_over_0.15_angstrom": {"O3": [2.31, 4.37, 8.64], "O16": [0.21, 9.34, 8.57], "O28": [7.8, 4.77, 7.45], "O33": [10.75, 3.62, 9.72], "O47": [5.54, 5.19, 5.84], "O52": [8.16, 2.36, 8.9], "O60": [3.03, 8.22, 8.2], "Sr70": [3.01, 4.65, 6.1], "Sr71": [6.18, 6.48, 7.83], "Sr72": [1.47, 2.03, 8.35], "Sr80": [0.29, 8.64, 6.2], "Ti98": [4.12, 4.16, 9.49], "N106": [3.96, 5.7, 8.35]}}, {"charge": "−3", "unpaired_electrons": 0, "lowest_of_the_charges_tried_at_fermi_levels": "above 3.65 eV", "formation_energy_in_hse06_ev": 13.26, "formation_energy_in_r2scan_ev": 10.53, "correction_included_in_hse06_ev": 0.84, "bonds_of_the_added_N": "Ti at 1.81, Ti at 1.91, Sr at 2.39 Å", "other_minima": [{"uncorrected_energy_over_this_in_hse06_ev": 0.23, "unpaired_electrons": 0}], "unpaired_electrons_tried_in_either_method": [0, 2], "starts": {"HSE06": 2, "r²SCAN": 15}, "largest_force_ev_per_angstrom": 0.042, "relaxed_positions_of_atoms_that_moved_over_0.15_angstrom": {"O3": [2.36, 4.36, 8.66], "O6": [5.73, 1.5, 10.72], "O9": [2.69, 9.4, 5.34], "O16": [0.02, 9.27, 8.61], "O22": [6.79, 8.79, 8.53], "O28": [7.84, 4.7, 7.43], "O33": [10.73, 3.62, 9.7], "O36": [1.15, 6.21, 7.06], "O38": [3.23, 2.11, 9.95], "O46": [8.71, 1.24, 3.86], "O49": [6.29, 4.48, 9.65], "O51": [10.13, 9.76, 3.89], "O52": [8.14, 2.3, 8.92], "O60": [2.63, 8.29, 8.0], "O62": [8.92, 9.94, 10.0], "Sr70": [2.97, 4.64, 6.1], "Sr71": [6.36, 6.51, 7.86], "Sr72": [1.46, 2.05, 8.36], "Sr80": [0.65, 8.49, 6.44], "Sr84": [4.62, 9.47, 7.06], "Ti98": [4.13, 4.42, 9.43], "Ti100": [4.42, 1.09, 9.11], "Ti102": [8.56, 8.84, 8.47], "Ti104": [5.28, 1.52, 6.54], "N106": [4.18, 6.1, 8.76]}}]}